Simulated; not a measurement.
{"formula": "MgNiP", "space_group": "P4/nmm", "property": "optical response and colour of a metal", "method": {"name": "r²SCAN", "program": "dft", "known_error": "In our tests on 21 metals, its reflectance near 633 nm missed the measured one by 4 percentage points in the median, but by 19 to 28 in copper, TiN and AuAl₂, and in an earlier test by 38 in VN."}, "notes": ["The spectrum is that of independent particles, without local fields or spin–orbit coupling. The free electrons' damping isn't calculated, but taken as 0.1 eV. The transitions between bands are smeared by 0.1 eV, and their lifetimes, which would smooth peaks and dips, are left out.", "A reflectance is a flat surface's at normal incidence, and the colour is that of its mirror reflection in daylight. They and ε are means over polarisations. The film is free-standing and has that mean ε, and the sunlight is AM1.5G. The sphere is far smaller than the wavelength, and a value for a range is a mean over photon energy. The dip is the lowest clear local minimum from 390 to 750 nm, and its place is only rough.", "The lowest plasmon is taken as the first energy at which ε₁ rises through zero with an ε₂ under 2, or under 5 if that zero is sharp. The strongest peak of energy loss can lie far higher. Over 8 eV ε₁ often grazes zero, so the plasmon can be many eV wide, and another zero could have counted. Its energy hasn't been tested against measurement."], "structure": {"origin_choice": 2, "cell": {"a": 3.781, "c": 5.868}, "sites": [["Mg", "2c", 0.25, 0.25, 0.3294], ["Ni", "2a", 0.75, 0.25, 0], ["P", "2c", 0.25, 0.25, 0.7742]], "relaxed_in": "r²SCAN", "starting_structure": "a calculated one from the Alexandria database"}, "values": {"unscreened_plasma_energy_of_free_electrons_eV": 4.12, "least_unscreened_plasma_energy_over_polarisations_eV": 3.55, "polarisation_of_plasmon_and_onset": "across c", "lowest_plasmon_eV": 18.52, "interband_onset_eV": null, "reflectance_percent": {"450 nm": 37, "550 nm": 34, "633 nm": 23, "650 nm": 22}, "permittivity_at_633_nm": {"ε1": 5.0, "ε2": 3.7}, "dip_in_reflectance": {"wavelength_nm": 670, "reflectance_percent": 21}, "interband_ε2": {"0.5 eV": 31, "0.75 eV": 25, "1 eV": 25, "1.25 eV": 12, "1.5 eV": 5.8, "2 eV": 3.6, "3 eV": 11, "5 eV": 7.4}, "colour_CIELAB": {"L*": 64, "a*": -10, "b*": -6, "C*": 12}, "sunlight_absorbed_by_an_opaque_piece_percent": 53, "daylight_through_a_10_nm_film_percent": 47, "width_of_hyperbolic_range_eV": 0.0, "absorption_of_a_small_sphere_in_water_um2_per_um3": {"400 to 700 nm": 12, "700 to 1350 nm": 14}, "mean_interband_ε2_from_800_to_2500_nm": 19}, "ground_state": {"method": "r²SCAN", "program": "dft", "energy_above_hull_meV_per_atom": 35, "magnetic_order": "none"}, "notes_on_the_results": {"notes": ["The free electrons' plasma energy is 4.12 eV (4.4 across c and 3.6 along c). The plasmon is given for light polarised across c, where the crystal conducts best. That polarisation's ε₁ first rises through zero at 1.71 eV, but with an ε₂ of 5.1 that is too damped to count as a plasmon. The lowest zero that is sharp, or has little loss, is the plasmon at 18.52 eV.", "Up to 8 eV, the mean ε₂ of the transitions between bands has local peaks of 13 at 3.4 eV and 9.9 at 6.8 eV. For light polarised across c, the ε₂ of the transitions between bands is already over 1 at 0.3 eV, the lowest energy that is looked at, so no onset is given. A clear window, in which it stays under 1 just above the plasmon, is looked for only where the plasmon lies under 5 eV.", "At 633 nm, depending on the polarisation, it reflects 24% across c and 20% along c, a contrast of 4 points.", "Between 0.5 and 5 eV, a small sphere of it in water absorbs with its most prominent peak at 1.61 eV, where its cross-section for each volume is 29 μm² per μm³ and ε is −2.9 + 5.2i for the polarisation that absorbs most. By 5 eV that cross-section has risen further, to 59. The sphere's plasmon needs ε₁ near −3.5 and a small ε₂.", "From 3.60 eV to 4.12 eV, ε₁ is negative for one polarisation and positive for another, and that is the widest of several such stretches. But to count as hyperbolic it has to be larger in size than ε₂ in both, and no such range is 0.05 eV wide. Within that stretch it comes nearest at 3.80 eV, where ε is −1.6 + 11i across c and 3.2 + 7.5i along c.", "The remaining notes are on the crystal's structure and ground state.", "Another structure of this formula, one from OQMD in space group Pnma, lies 13 meV per atom below the crystal."]}, "run_times": {"this_property": ["r²SCAN single point with independent-particle optics (6 atoms, 640 k-points, 320-point k-mesh for the optics, 71 bands, k·p interpolation between the k-points): 27 s on 4 vCPUs (AMD EPYC)."]}}